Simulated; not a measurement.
{"formula": "Rb2In3Br8", "space_group": "C2/m", "property": "relaxed structure and formation energy", "method": {"name": "r²SCAN+rVV10", "program": "dft"}, "notes": ["A learned potential took the relaxation's first steps, and DFT finished it. No distortion of lower symmetry was looked for, except any that an order of spins or orbitals brings, so the crystal may be unstable against one.", "The hull is built from a list of measured and predicted phases of these elements, in the same method. Most of those were relaxed by a learned potential and then loosely by DFT, which in a few left the potential's cell as it was.", "The states at the Fermi level are averaged over about 0.1 eV.", "A label such as In1 counts that element's sites, in the structure's order.", "The formation energy is relative to bcc Rb, fcc In and solid Br₂.", "Our list of phases has no other structure of this formula, so none was compared."], "caution": "Some of these results are doubtful; see the notes after them.", "structure": {"cell": {"a": 13.25, "b": 7.391, "c": 8.933, "beta": 94.69}, "sites": [["Rb", "4i", 0.312, 0, 0.8812], ["In", "2a", 0, 0, 0], ["In", "4h", 0, 0.2101, 0.5], ["Br", "4i", 0.1644, 0, 0.1887], ["Br", "4i", 0.3649, 0, 0.5267], ["Br", "8j", 0.0787, 0.2535, 0.8252]], "relaxed_in": "r²SCAN+rVV10", "before_relaxation": {"source": "a calculated one from the Alexandria database", "space_group": "C2/m", "cell": {"a": 14.228, "b": 7.607, "c": 8.982, "beta": 95.07}, "sites": [["Rb", "4i", 0.3019, 0, 0.8834], ["In", "2a", 0, 0, 0], ["In", "4h", 0, 0.2125, 0.5], ["Br", "4i", 0.1556, 0, 0.1918], ["Br", "4i", 0.375, 0, 0.5341], ["Br", "8j", 0.0791, 0.2491, 0.8286]]}}, "values": {"formation_energy_eV_per_atom": -1.229, "energy_above_hull_meV_per_atom": 60, "cohesive_energy_eV_per_atom": 2.88, "band_gap_eV": 0.0, "states_at_fermi_level_per_eV_per_atom": 0.18, "unenhanced_sommerfeld_coefficient_mJ_per_K2_per_mol_of_atoms": 0.42, "density_g_per_cm3": 4.4, "volume_Å3_per_atom": 33.53, "magnetic_order": "none", "dimensions_of_bonding": 3, "is_polar": false, "nearest_neighbours_Å": {"In–Br": 2.64, "Rb–Br": 3.3}, "neighbours": {"Rb": "10 Br at 3.30 to 4.04 Å", "In1": "6 Br (2 at 2.64 and 4 at 2.70 Å) [InBr₆ octahedron]", "In2": "4 Br (2 at 2.81 and 2 at 3.02 Å) and 1 In at 3.11 Å [InBr₄, all to one side, with angles of 80, 81, 91 and 168°]", "Br1": "1 In at 2.64 Å and 3 Rb (1 at 3.50 and 2 at 3.77 Å)", "Br2": "2 In at 2.81 Å (99° apart) and 1 Rb at 3.30 Å", "Br3": "2 In at 2.70 and 3.02 Å (111° apart) and 3 Rb (1 at 3.42, 1 at 3.61 and 1 at 4.04 Å)"}, "lowest_mixture_of_other_formulas": [{"formula": "RbInBr3", "space_group": "P-3", "share_of_atoms": 0.769, "formation_energy_eV_per_atom": -1.4, "structure_is_by_analogy": true}, {"formula": "InBr3", "space_group": "C2/m", "share_of_atoms": 0.128, "formation_energy_eV_per_atom": -1.007, "structure_is_from": "the Materials Project"}, {"formula": "In7Br9", "space_group": "Pa-3", "share_of_atoms": 0.103, "formation_energy_eV_per_atom": -0.812, "structure_is_from": "the Materials Project"}], "energy_above_that_mixture_meV_per_atom": 60}, "notes_on_the_results": {"notes": ["Through its 6 Br, In1 shares corners with 4 In (In–Br–In 111°). Through its 4 Br, In2 shares an edge with 1 In, and corners with 2 In (In–Br–In 111°). That count leaves out Rb.", "The relaxation ended with a net 0.15 μB in its cell of 13 atoms, which counts as only a trace, so the final run had no spin.", "In our runs, under 1% of the halogen-rich crystals that began from a measured structure were metals without moments. So the real crystal may distort, split its valences or take moments, and have a gap, though HSE06 seldom opened one in such a metal's own structure."], "on_the_method": {"known_error": "On compounds with a large volume per atom in our tests, it missed measured formation enthalpies by 0.06 eV per atom and volumes by 1.7% on average. Its competing phases and elements may have used any of our builds. Put on one zero, their energies agreed within 0.13 meV per atom in nine of ten, but about one magnetic run in fifty ended in another state."}}, "run_times": {"relaxation_and_ground_state": ["The learned potential PET-MAD, first guess at the structure, which DFT may not use (13 atoms): 10 s on 4 vCPUs (AMD EPYC).", "r²SCAN+rVV10 single point, 2 runs (13 atoms): 20 s (3×3×3 k-mesh, spin-polarised) and 23 s (48 k-points, light settings) on 4 vCPUs (Intel Xeon).", "r²SCAN+rVV10 single point, 2 runs (13 atoms): 3 s (48 k-points, spin-polarised, light settings) and 16 s (240 k-points) on 16 vCPUs.", "r²SCAN+rVV10 relaxation, 2 runs (13 atoms, 90 k-points, spin-polarised, 7 steps): 32 to 60 s each on 16 vCPUs (Intel Xeon).", "r²SCAN+rVV10 single point with band energies (13 atoms, 120 k-points, bands at 168 k-points): 8 s on 16 vCPUs (AMD EPYC).", "Together these used 35 vCPU-minutes."]}}